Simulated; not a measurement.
{"material": "amorphous Al₀.₇Si₀.₃O₁.₂N₀.₃ on 4H-SiC", "family": "amorphous insulators on GaN and silicon carbide", "design": {"channel": "4H-SiC", "host": "Al", "guest": "Si", "share": 0.3, "nitrogen": 0.2}, "what": "band alignment of amorphous Al₀.₇Si₀.₃O₁.₂N₀.₃ on 4H-SiC(0001)", "method": "The line-up is the mean of 10 stacks in r²SCAN, and the insulator's edges are the median of 6 vibrating cells in dielectric-dependent PBE0. All were quenched with the learned potential PET-MAD. The channel's edges are HSE06's, with spin–orbit coupling. The code is our DFT code, but for the channel's lattice and spin–orbit shift and the permittivity, which are VASP's. The interfaces are abrupt, with no interlayer. A stack has a gap if r²SCAN gives it over 0.3 eV at its one k-point. The others are averaged in, and the barriers are unsound if they are the majority. VASP is version 6.6.1, in our patched build r9 for the channel, and our patched build r10 for the permittivity. Stacks and cells of the glass are tested by their structures, with limits of our own, and those that fail are left out of the means. A stack fails if no chain of bonds leads through its insulator, if it holds a molecule of N₂, or if it partly crystallised. A cell of the glass fails for either of the last two reasons, and also counts as partly crystallised if neighbouring cations' bond-order vectors q₆ overlap by over 0.5 on average. One with a bond between two anions is also run in r²SCAN on 2×2×2 k-points, and fails unless it has a gap of at least 0.5 eV there. Any that fail several tests are counted under only one. The method's own check against measurements was made without these tests. PET-MAD gives forces in two ways, as the gradient of its energy and by a quicker direct prediction, which needn't agree with it. The glass alone was quenched with the gradient. The stacks, and the glasses in the method's own check against measurements, were quenched with the direct forces. On average, the middles of the stacks' films are 99% as dense as the glass. The optical permittivity is from r²SCAN in VASP.", "check_against_measurements": {"summary": "Barriers for holes were compared with 18 photoemission values from three groups, mostly of simple oxides on GaN. A change of insulator within one group's values was 0.63 eV off, against 1.03 eV for predicting no change, but among the metal oxides alone it was hardly better than predicting no change. Barriers for electrons failed the same check (1.6 eV off, no better than no change), and oxynitrides, the interface's own dipole and the other properties are unchecked.", "properties": {"barrier for holes": {"bar": "missed, with an error in a change of 0.63 eV, where 0.5 was allowed and predicting no change gives 1.03", "least_change_taken_as_resolved": "0.65 eV"}}, "failed": {"barrier for electrons": "an error in a change of 1.63 eV, against a bar of 0.50 and 1.60 for predicting no change"}}, "known_limit": "Against 12 measured cases on GaN and SiC, ten of this method's conduction edges were within about 0.8 eV, as often high as low. MgO's was about 3 eV too low, and that of an oxide of Al and Ti 1.5 eV too high. So a change in the barrier for electrons between insulators was no better than predicting none.", "caveats": ["By our own rule, a cell is partly crystallised if its cations' strongest Bragg peak is over half a perfect crystal's. Glassy ones have 0.15 to 0.4 of it, and some lie between.", "The hybrid's gaps of these glasses can miss those of real films by about 2 eV either way. Silica's is 9.9 eV against a measured 8.9 (Afanas'ev and Stesmans, 2000), and MgO's barriers on GaN are 2.3 eV for holes and 0.1 for electrons, against a measured 1.2 and 2.8 (Supardan and colleagues, 2019)."], "against_photoemission": "This very pair wasn't compared. In the check's Al₂O₃ on 4H-SiC, the insulator's conduction edge over the channel's valence edge is 0.82 eV below one group's measured value, and the barrier for holes is 0.71 eV above one group's measured value. Nitrogen moves the valence edge, and this design may miss by another amount.", "percent_of_stacks_with_a_gap": 100.0, "channel_gap_ev": 3.137, "values": {"electron_barrier_ev": 1.083, "hole_barrier_ev": 2.363, "insulator_gap_ev": 6.583, "density_g_cm3": 2.695, "optical_permittivity": 2.731}, "standard_errors_of_sampling": {"electron_barrier_ev": 0.161, "hole_barrier_ev": 0.176, "insulator_gap_ev": 0.104, "density_g_cm3": 0.051, "optical_permittivity": 0.042}, "tests_of_the_structures": {"stacks": {"calculated": 10, "passed": 10}, "cells_of_the_glass": {"calculated": 6, "passed": 6}}, "definitions": "The barrier for holes is the channel's valence edge less the insulator's, and that for electrons is the insulator's conduction edge less the channel's. By our own rule, the glass's valence edge passes over one filled level for every 20 anions, which in oxides usually puts it 0.2 to 0.7 eV under the highest, and with nitrogen can put it further. Its conduction edge passes over up to as many empty levels that are spread over fewer than ten atoms.", "run_times": ["r²SCAN and HSE06 on the channel's crystal in our DFT code (8 atoms): 8 s on 16 vCPUs (Intel Xeon).", "melt and quench of the insulator on the channel with PET-MAD, 10 runs (294 atoms): 1,476 to 3,070 s each on 16 vCPUs (AMD EPYC).", "r²SCAN relaxation of the stack in our DFT code, 10 runs (390 atoms): 144 to 233 s each on 16 vCPUs (AMD EPYC, Intel Xeon).", "melt, quench and vibrations of the glass with PET-MAD, on its energy's gradient, 6 runs (125 atoms): 3,963 to 4,292 s each on 4 vCPUs (AMD EPYC).", "r²SCAN relaxation of the glass in our DFT code, 6 runs (125 atoms): 87 to 322 s each on 16 vCPUs (AMD EPYC).", "levels of the glass in our DFT code, once with HSE06 and twice with dielectric-dependent PBE0, 6 runs (125 atoms): 143 to 251 s each on 16 vCPUs (AMD EPYC, Intel Xeon)."]}